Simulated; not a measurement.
{"formula": "Al2(AsO4)(OH)3", "space_group": "C2/m", "property": "electric field gradients and quadrupole couplings", "method": {"name": "r²SCAN", "program": "dft", "known_error": "In our tests on 74 crystals, 83 quadrupole couplings of various elements lay typically 10% from the measured ones, and within 25% four times in five, though small ones can be far off."}, "notes": ["The gradients are for atoms at rest. Vzz is the tensor's principal value of largest size. A coupling is the size of eQVzz/h, for the isotope's tabulated quadrupole moment Q (Stone, IAEA, INDC(NDS)-0833, 2021). A site's number counts its element's sites in the structure's order.", "Our tests had no ²H. Where water or a CH₃, NH₃ or NH₄ group turns, a measured coupling is an average, and can be far smaller.", "The remaining notes are on the crystal's structure and ground state.", "The gap in r²SCAN is typically 20 to 30% too narrow, by our tests."], "caution": "Some of these results are doubtful; see the notes after them.", "structure": {"cell": {"a": 13.493, "b": 8.218, "c": 5.179, "beta": 112.55}, "sites": [["Al", "4g", 0, 0.1937, 0], ["Al", "4i", 0.1814, 0, 0.9687], ["H", "4i", 0.1294, 0, 0.3899], ["H", "8j", 0.0997, 0.2428, 0.6809], ["As", "4i", 0.3485, 0, 0.6196], ["O", "4i", 0.0857, 0, 0.1896], ["O", "4i", 0.241, 0, 0.7081], ["O", "4i", 0.3013, 0, 0.2678], ["O", "8j", 0.0781, 0.3307, 0.2883], ["O", "8j", 0.1019, 0.1781, 0.8387]], "relaxed_in": "r²SCAN", "starting_structure": "a guess, made by putting other elements into another crystal's structure, and relaxing or resizing it with learned potentials"}, "values": {"sites": {"Al1": {"Vzz_1e21_V_per_m2": -1.38, "asymmetry": 0.24, "isotope": "27Al", "quadrupole_coupling_size_MHz": 4.91, "highest_NQR_line_MHz": 1.46}, "Al2": {"Vzz_1e21_V_per_m2": 1.56, "asymmetry": 0.83, "isotope": "27Al", "quadrupole_coupling_size_MHz": 5.52, "highest_NQR_line_MHz": 1.5}, "H1": {"Vzz_1e21_V_per_m2": 3.53, "asymmetry": 0.0, "isotope": "2H", "quadrupole_coupling_size_MHz": 0.244, "highest_NQR_line_MHz": 0.183}, "H2": {"Vzz_1e21_V_per_m2": 4.04, "asymmetry": 0.06, "isotope": "2H", "quadrupole_coupling_size_MHz": 0.279, "highest_NQR_line_MHz": 0.214}, "As": {"Vzz_1e21_V_per_m2": 3.13, "asymmetry": 0.62, "Vzz_axis": "at 87° to its shortest bond (to O)", "isotope": "75As", "quadrupole_coupling_size_MHz": 23.5, "highest_NQR_line_MHz": 12.5}, "O1": {"Vzz_1e21_V_per_m2": 9.33, "asymmetry": 0.12, "isotope": "17O", "quadrupole_coupling_size_MHz": 5.77, "highest_NQR_line_MHz": 1.73}, "O2": {"Vzz_1e21_V_per_m2": 13.5, "asymmetry": 0.22, "isotope": "17O", "quadrupole_coupling_size_MHz": 8.36, "highest_NQR_line_MHz": 2.48}, "O3": {"Vzz_1e21_V_per_m2": 12.9, "asymmetry": 0.06, "isotope": "17O", "quadrupole_coupling_size_MHz": 8.01, "highest_NQR_line_MHz": 2.4}, "O4": {"Vzz_1e21_V_per_m2": 13.8, "asymmetry": 0.24, "isotope": "17O", "quadrupole_coupling_size_MHz": 8.53, "highest_NQR_line_MHz": 2.53}, "O5": {"Vzz_1e21_V_per_m2": 11.5, "asymmetry": 0.59, "isotope": "17O", "quadrupole_coupling_size_MHz": 7.14, "highest_NQR_line_MHz": 2.02}}}, "ground_state": {"method": "r²SCAN", "program": "dft", "energy_above_hull_meV_per_atom": 0, "magnetic_order": "none"}, "notes_on_the_results": {"notes": ["By Löwdin's projections, As's p orbital along the axis of Vzz holds 0.64 electrons, and the two across it 0.66 each on average. These counts move charge from anions to cations, so they compare only between sites with like neighbours, and to about 0.03 electron. In our tests an imbalance of under 0.2 electron followed the gradient poorly.", "Where the asymmetry is near 1, Vzz's sign and axis say little."]}, "run_times": {"this_property": ["r²SCAN single point with electric field gradients (26 atoms, 135 k-points): 7 s on 16 vCPUs (Intel Xeon).", "r²SCAN single point (26 atoms, 135 k-points): 9 s on 16 vCPUs (Intel Xeon).", "Together these used 4.3 vCPU-minutes."]}}